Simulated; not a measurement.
{"formula": "PdAg3", "space_group": "Pm-3m", "property": "plasma frequency and Fermi velocity", "method": {"name": "r²SCAN", "program": "The DFT code and BoltzTraP2 26.3.1", "known_error": "In our tests on 28 metals, its plasma frequencies missed the measured ones by 13% in the median and were mostly too high, most of all in the magnets Fe and FeSn, at 1.7 and 2.6 times the measured."}, "notes": ["BoltzTraP2 interpolated the bands from 280 irreducible k-points. The sums over the Fermi surface are at 300 K, without spin–orbit coupling. The plasma frequency is Drude's, unscreened. All electrons are taken to have one mean free path λ, which isn't calculated. Correlations that make electrons heavier are left out."], "values": {"plasma_frequency_eV": 7.48, "rms_fermi_velocity_1e5_m_per_s": 10.8, "resistivity_times_mean_free_path_1e-16_ohm_m2": 10.1}, "structure": {"cell": {"a": 4.049}, "sites": [["Pd", "1a", 0, 0, 0], ["Ag", "3c", 0, 0.5, 0.5]], "relaxed_in": "r²SCAN", "starting_structure": "a calculated one from the Alexandria database"}, "ground_state": {"method": "r²SCAN", "program": "dft", "energy_above_hull_meV_per_atom": 0, "magnetic_order": "none"}, "notes_on_the_results": {"notes": ["On their own k-mesh, these sums have 0.30 states per eV and atom at the Fermi level."]}, "run_times": {"this_property": ["r²SCAN single point with band energies, 5 runs (4 atoms, 686 k-points): from 7 s (bands at 55 k-points) to 12 s (bands at 320 k-points) on 4 vCPUs (AMD EPYC), summing to 50 s.", "BoltzTraP2, band interpolation and Boltzmann transport, 3 runs (4 atoms, 4 bands): from 7 s (55 irreducible k-points) to 9 s (280 irreducible k-points) on 4 vCPUs (AMD EPYC), summing to 24 s.", "Together these used 4.9 vCPU-minutes."]}}